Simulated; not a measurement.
{"formula": "MgV4O9", "space_group": "P4/n", "property": "Bader charges", "method": {"name": "r²SCAN+U (U = 1 eV on V), with Bader's analysis of the density", "program": "our DFT code", "known_error": "In our tests on over 100 crystals, our DFT code's and VASP's mean charges of an element differed by 0.01 e in the median, and by about 0.3 e at most, in perchlorates, where our DFT code's match a calculation with all the electrons."}, "notes": ["Sites are numbered by element in the order of the structure's list, and are given only where an element's atoms differ by 0.05 e or more.", "A Bader charge is not an oxidation state: in a salt it's usually smaller, and in an alloy it also counts how the atoms share the space.", "Our own script averages the atoms' charges, and gives any maximum of the density on a bond between two like atoms of a non-metal or metalloid to those atoms.", "The remaining notes are on the crystal's structure and ground state.", "r²SCAN+U can choose the wrong magnetic order, or give one to a crystal that really has none.", "A U can give moments to a compound with one d electron that really has none, as it does the metal SrVO₃, and VO₂, whose ions really pair."], "structure": {"origin_choice": 2, "cell": {"a": 8.165, "c": 4.821}, "sites": [["Mg", "2c", 0.25, 0.25, 0.317], ["V", "8g", 0.0338, 0.6584, 0.1401], ["O", "2a", 0.25, 0.75, 0], ["O", "8g", 0.0138, 0.3164, 0.5376], ["O", "8g", 0.0472, 0.1455, 0.0426]], "relaxed_in": "r²SCAN+U (U = 1 eV on V)", "starting_structure": "a calculated one from the Alexandria database"}, "values": {"mean_charges_e": {"Mg": 1.8, "V": 2.11, "O": -1.14}, "charges_of_unlike_sites_e": {"O1": -1.28, "O2": -0.98, "O3": -1.26}, "mean_basin_volumes_Å3": {"Mg": 5.2, "V": 7.9, "O": 13.8}}, "ground_state": {"method": "r²SCAN+U", "program": "our DFT code", "energy_above_hull_meV_per_atom": 57, "magnetic_order": "antiferromagnetic"}, "run_times": {"this_property": ["Our DFT code, r²SCAN+U single point with Bader charges (28 atoms, 128 k-points, spin-polarised): 53 s on 16 vCPUs (AMD EPYC)."]}}